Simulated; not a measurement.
{"formula": "La6RhAu2", "space_group": "P2_1/c", "property": "Mössbauer parameters", "of": {"nucleus": "197Au"}, "method": {"name": "r²SCAN", "program": "dft", "known_error": "Those of linear gold(I) were 11 to 38% too small, and those of square-planar gold(III) up to 1.9 mm/s off, most of all where the measured one is near zero. These runs use the DFT code's usual PAW data, as the ground state did."}, "notes": ["The hyperfine field rests on the calculated magnetic order, leaves out its orbital and dipolar parts, which can be as large, and isn't given as a value. It has hardly been tested at this nucleus, and may be several times off.", "Spin–orbit coupling is left out, which can move the gradients at and beside Au. In our tests it moved some heavy elements' by next to nothing, and Bi's in Bi₂Se₃ by over half.", "Where the asymmetry is near 1, the signs and Vzz's axis say little.", "The line was fitted to shifts from −1.47 to +2.45 mm/s, so one outside that range may be further off."], "caution": "The crystal's structure or ground state is in some doubt; see the notes after the results.", "structure": {"cell": {"a": 7.121, "b": 7.597, "c": 12.455, "beta": 120.36}, "sites": [["La", "4e", 0.1098, 0.0337, 0.2546], ["La", "4e", 0.2453, 0.6806, 0.0693], ["La", "4e", 0.3744, 0.1937, 0.0629], ["Rh", "2a", 0, 0, 0], ["Au", "4e", 0.3253, 0.1044, 0.7729]], "relaxed_in": "r²SCAN", "starting_structure": "a calculated one from the Alexandria database"}, "values": {"sites": {"Au": {"isomer_shift_mm_per_s": null, "quadrupole_splitting_mm_per_s": 1.77, "Vzz_1e21_V_per_m2": 14.7, "asymmetry": 0.92, "Vzz_axis": "at 43° to its shortest bond (to La)", "contact_hyperfine_field_T": null}}}, "ground_state": {"method": "r²SCAN", "program": "dft", "energy_above_hull_meV_per_atom": 40, "magnetic_order": "ferromagnetic", "kind_of_order_is_decided_in_this_method": false}, "notes_on_the_results": {"notes": ["The parameters are for atoms at rest. Velocities are for the γ ray of 77.3 keV. The splitting has the sign of eQVzz, for the ground level's tabulated quadrupole moment Q of +547 mb (Stone, IAEA, INDC(NDS)-0833, 2021).", "At Au the isomer shift comes out as +7.65 mm/s.", "At Au the calculation gives a contact hyperfine field of +14.3 T, counted as positive along the crystal's net spin moment.", "By Löwdin's projections in the DFT code, Au's d orbitals hold 9.54 electrons, and dxy + dx²−y² − (dxz + dyz)/2 − dz² is +0.01, with z along the axis of Vzz. These counts move charge from anions to cations, so they compare only between sites with like neighbours, and to about 0.03 electron. A positive imbalance makes Vzz more positive, but uneven p orbitals, which aren't counted, often outweigh it.", "The isomer shift is against a source in Pt, from the density at the nucleus by a straight line that is fitted to the measured shifts of 12 sites. It misses those by nearly a fifth of their range, so the shift isn't given as a value.", "The remaining notes are on the crystal's structure and ground state.", "The magnetic order is undecided, since the lowest states are too close to rank with confidence. DFT often gives a metal weak moments that the real one lacks, so this one's may not be real."]}, "run_times": {"this_property": ["r²SCAN single point with electric field gradients (18 atoms, 336 k-points, spin-polarised): 12 min on 16 vCPUs (Intel Xeon).", "r²SCAN single point with electric field gradients on a coarser k-mesh as a check (18 atoms, 168 k-points, spin-polarised): 6.3 min on 16 vCPUs (Intel Xeon).", "r²SCAN single point, 2 runs (18 atoms, 168 k-points, spin-polarised): 5.3 to 5.6 min each on 16 vCPUs (Intel Xeon).", "Together these used 7.9 vCPU-hours."]}}